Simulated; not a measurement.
{"formula": "NiSi", "space_group": "Pmmn", "property": "lattice thermal conductivity", "of": {"temperature_K": 300}, "method": {"name": "the phonons' Boltzmann equation with three-phonon, four-phonon and isotope scattering but none by electrons, and wave-like tunnelling between branches, on forces from r²SCAN", "program": "The DFT code, phono3py 4.13 and FourPhonon 1.3, with our own scripts for the force constants", "known_error": "In our test on six metals, against the lattice's part in published calculations that have the electrons' scattering, three came within 15% and three were about 2 to 4 times too high, and four carbides and nitrides that we checked for their high values were 4 to 9 times too high."}, "notes": ["The conductivity is a mean over directions, for the perfect lattice as it is at 0 K, whether or not that survives to this temperature.", "The force constants were fitted to the forces in 128 randomly displaced supercells, without the long-range forces of Born charges, which need a gap.", "In r²SCAN the crystal has no gap, or one of under 0.1 eV. Heat that electrons carry, which is most of a good metal's, is left out, and so is their scattering of phonons. In our test, InAs, InSb and black phosphorus, whose calculated gaps are under 0.1 eV, came within 13% of their measured conductivities. Cu, TiC and θ-TaN came within 15% of the lattice's part in published calculations that have that scattering, but W was 4 times as high. Al was about 2 to 3.5 times as high as published even without it. TiN, HfN, TaC and NbC, which were checked for their high values, were 4 to 9 times as high as published lattice parts.", "The strongest bonds set the cubic forces' share, which says little of a loosely held atom.", "The carriers' medians are weighted by the heat that each mode carries, and that of the free path needn't be the product of the other two. These medians follow whichever modes still carry the heat, so more scattering can raise them.", "Branches are counted from the lowest at each wavevector.", "The phonons' mesh has 3,553 wavevectors, and a listed mode's share of the heat is that of all its equivalent wavevectors together. The modes nearest Γ also stand for the longer waves that the mesh misses, so their shares, and those of the lowest frequencies, depend on the mesh.", "Tunnelling between branches is in the conductivity, and is left out of the shares of the heat and of the medians.", "The grains' walls are taken to scatter every phonon. The values by axis within one grain have the bulk crystal's tunnelling.", "The heat capacity and the diffusivity too are the vibrations' alone.", "The supercells' electrons are smeared by 0.2 eV, which weakens any anomaly that comes from the Fermi surface.", "Wavevectors q are in the reciprocal axes of the conventional cell.", "The remaining notes are on the crystal's structure and ground state.", "The measured crystal that matches it was made under high pressure, and may be only metastable at normal pressure.", "A real form can lie above another if it is made at high pressure or temperature. DFT can also misrank two forms, as r²SCAN puts rutile above anatase, and hcp Co above bcc."], "values": {"conductivity_W_per_m_K": 15, "conductivity_by_axis_W_per_m_K": {"a": 13, "b": 14, "c": 18}, "isotopically_pure_conductivity_W_per_m_K": 16, "conductivity_in_100_nm_grains_W_per_m_K": 10, "conductivity_by_axis_within_one_100_nm_grain_W_per_m_K": {"a": 8.8, "b": 10, "c": 12}, "frequency_below_which_heat_is_carried_in_100_nm_grains_cm-1": {"50%": 121, "90%": 208}, "percent_of_heat_by_the_lowest_three_branches_in_100_nm_grains": 81, "lattice_thermal_diffusivity_mm2_per_s": 4.7, "isochoric_heat_capacity_MJ_per_m3_K": 3.21, "heat_carriers": {"median_free_path_nm": 24, "median_speed_km_per_s": 3.8, "median_lifetime_ps": 5.8, "percent_of_heat_capacity_that_carries_half_the_heat": 2.2}, "frequency_below_which_heat_is_carried_cm-1": {"50%": 102, "90%": 192}, "percent_of_heat_by_frequency_cm-1": {"0 to 50": 19, "50 to 75": 15, "75 to 100": 14, "100 to 125": 17, "125 to 150": 11, "150 to 175": 10, "175 to 200": 6, "200 to 225": 4, "over 225": 4}, "percent_of_heat_by_branch": {"1": 35, "2": 21, "3": 31, "4": 3, "5": 5, "6": 2, "7 to 12": 3}, "modes_that_carry_the_most_heat": [{"branch": 3, "at": "q = (1/19, 0, 0)", "equivalent_wavevectors": 2, "frequency_cm-1": 31, "speed_km_per_s": 5.2, "lifetime_ps": 210, "percent_of_heat": 3.5}, {"branch": 3, "at": "q = (0, 0, 1/11)", "equivalent_wavevectors": 2, "frequency_cm-1": 54, "speed_km_per_s": 8.2, "lifetime_ps": 59, "percent_of_heat": 2.8}, {"branch": 3, "at": "q = (0, 1/17, 0)", "equivalent_wavevectors": 2, "frequency_cm-1": 36, "speed_km_per_s": 6.0, "lifetime_ps": 120, "percent_of_heat": 2.6}, {"branch": 3, "at": "q = (1/19, 0, 1/11)", "equivalent_wavevectors": 4, "frequency_cm-1": 66, "speed_km_per_s": 7.6, "lifetime_ps": 25, "percent_of_heat": 1.6}, {"branch": 3, "at": "q = (0, 1/17, 1/11)", "equivalent_wavevectors": 4, "frequency_cm-1": 68, "speed_km_per_s": 7.6, "lifetime_ps": 25, "percent_of_heat": 1.6}, {"branch": 3, "at": "q = (1/19, 1/17, 1/11)", "equivalent_wavevectors": 8, "frequency_cm-1": 79, "speed_km_per_s": 7.3, "lifetime_ps": 14, "percent_of_heat": 1.4}, {"branch": 1, "at": "q = (1/19, 0, 1/11)", "equivalent_wavevectors": 4, "frequency_cm-1": 32, "speed_km_per_s": 3.8, "lifetime_ps": 87, "percent_of_heat": 1.4}, {"branch": 1, "at": "q = (1/19, 0, 0)", "equivalent_wavevectors": 2, "frequency_cm-1": 26, "speed_km_per_s": 4.4, "lifetime_ps": 110, "percent_of_heat": 1.3}], "heat_capacity_weighted_anharmonic_linewidth_percent_of_frequency": 1.3, "cubic_forces_at_classical_thermal_displacements_percent_of_harmonic": 17, "four_phonon_percent_of_heat_carrying_phonons_scattering": 7, "tunnelling_percent_of_conductivity": 1}, "structure": {"origin_choice": 2, "cell": {"a": 2.963, "b": 3.272, "c": 4.669}, "sites": [["Ni", "2a", 0.25, 0.25, 0.1569], ["Si", "2a", 0.25, 0.25, 0.6566]], "relaxed_in": "r²SCAN", "starting_structure": "a measured one from the Crystallography Open Database"}, "ground_state": {"method": "r²SCAN", "program": "dft", "energy_above_hull_meV_per_atom": 61, "magnetic_order": "none"}, "notes_on_the_results": {"notes": ["The conductivity would be 9% higher without four-phonon scattering, and 2% lower in the relaxation-time approximation.", "Our own correction for the longest sound waves, which phono3py's mesh samples poorly, gives 9% of the conductivity.", "By the fitted force constants, the lowest optical mode at Γ is 184 cm⁻¹, moving the atoms mostly along a, with 77% of its kinetic energy on Ni and 23% on Si; and the lowest mode of the waves that double the cell, at q = (1/2, 1/2, 0), is 80 cm⁻¹, with 77% of its kinetic energy on Ni and 23% on Si.", "A separate calculation of its harmonic spectrum, by frozen waves, found no imaginary mode at its own wavevectors.", "The remaining notes are on the crystal's structure and ground state.", "The crystal lies 61 meV per atom above another structure of this formula, a measured one (COD 2300558) in space group Pnma."]}, "run_times": {"this_property": ["Drawing of randomly displaced supercells: 1 s on 4 vCPUs (AMD EPYC).", "r²SCAN single point, 118 runs: from 9 s (20 atoms, 80 k-points) to 46 s (32 atoms, 144 k-points) on 16 vCPUs (AMD EPYC), summing to 32 min.", "r²SCAN single point, 14 runs (16 atoms): from 17 s (80 k-points) to 23 s (108 k-points) on 4 vCPUs (AMD EPYC), summing to 4.8 min.", "phono3py and FourPhonon, phonon Boltzmann transport with three-phonon scattering and randomly sampled four-phonon processes, after a fit of force constants to given forces (4 atoms, 3,553 three-phonon q-points): 5.6 min on 16 vCPUs (AMD EPYC).", "Together these used 10 vCPU-hours."]}}